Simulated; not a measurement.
{"formula": "Zr3InCN", "space_group": "P-3m1", "property": "plasma frequency and Fermi velocity", "method": {"name": "r²SCAN", "program": "The DFT code and BoltzTraP2 26.3.1", "known_error": "In our tests on 28 metals, its plasma frequencies missed the measured ones by 13% in the median and were mostly too high, most of all in the magnets Fe and FeSn, at 1.7 and 2.6 times the measured."}, "notes": ["BoltzTraP2 interpolated the bands from 2408 irreducible k-points. The sums over the Fermi surface are at 300 K, without spin–orbit coupling. The plasma frequency is Drude's, unscreened. All electrons are taken to have one mean free path λ, which isn't calculated. Correlations that make electrons heavier are left out."], "structure": {"cell": {"a": 3.327, "c": 20.214}, "sites": [["Zr", "1a", 0, 0, 0], ["Zr", "1b", 0, 0, 0.5], ["Zr", "2d", "1/3", "2/3", 0.125], ["Zr", "2d", "1/3", "2/3", 0.3722], ["In", "2c", 0, 0, 0.247], ["C", "2d", "1/3", "2/3", 0.5702], ["N", "2d", "1/3", "2/3", 0.9355]], "relaxed_in": "r²SCAN", "starting_structure": "a calculated one from the Open Quantum Materials Database"}, "values": {"plasma_frequency_eV": 2.78, "rms_fermi_velocity_1e5_m_per_s": 3.34, "resistivity_times_mean_free_path_1e-16_ohm_m2": 24.3, "lowest_plasma_frequency_eV": 1.47, "highest_plasma_frequency_eV": 3.25, "resistivity_times_mean_free_path_along_best_axis_1e-16_ohm_m2": 18.0, "resistivity_times_mean_free_path_along_worst_axis_1e-16_ohm_m2": 83.3}, "ground_state": {"method": "r²SCAN", "program": "dft", "energy_above_hull_meV_per_atom": 33, "magnetic_order": "none"}, "notes_on_the_results": {"notes": ["The plasma frequency is 3.25 eV in the ab plane and 1.47 along c, with a root mean square of 2.78. On their own k-mesh, these sums have 0.43 states per eV and atom at the Fermi level.", "The resistivity times λ is 18.0 × 10⁻¹⁶ Ω m² in the ab plane and 83.3 along c, with a harmonic mean of 24.3."]}, "run_times": {"this_property": ["r²SCAN single point with band energies (12 atoms, 288 k-points, bands at 48 k-points): 20 s on 4 vCPUs (AMD EPYC).", "r²SCAN single point with band energies, 9 runs (12 atoms, 288 k-points): from 9 s (bands at 338 k-points) to 29 s (bands at 1,204 k-points) on 16 vCPUs (AMD EPYC), summing to 2.9 min.", "BoltzTraP2, band interpolation and Boltzmann transport, 5 runs (12 atoms): from 3 s (7 bands, 165 irreducible k-points) to 40 s (7 bands, 2,408 irreducible k-points) on 4 vCPUs (AMD EPYC), summing to 58 s.", "Together these used 52 vCPU-minutes."]}}